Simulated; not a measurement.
{"formula": "RbNdS2", "space_group": "R-3m", "property": "lattice thermal conductivity", "of": {"temperature_K": 600}, "method": {"name": "the phonons' Boltzmann equation with three-phonon, four-phonon and isotope scattering, and wave-like tunnelling between branches, on forces from r²SCAN+rVV10", "program": "Our DFT code, phono3py 4.13 and FourPhonon 1.3, with our own scripts for the force constants", "known_error": "In our test of r²SCAN near 300 K on 7 crystals with such strongly damped phonons, it was typically a factor of 1.4 from the measured value, and mostly too low."}, "notes": ["The conductivity is a mean over directions, for the perfect lattice as it is at 0 K, whether or not that survives to this temperature.", "The force constants were fitted to the forces in 108 randomly displaced supercells, with Born charges found by perturbation theory in our DFT code with r²SCAN.", "The strongest bonds set the cubic forces' share, which says little of a loosely held atom.", "The carriers' medians are weighted by the heat that each mode carries, and that of the free path needn't be the product of the other two. These medians follow whichever modes still carry the heat, so more scattering can raise them.", "Branches are counted from the lowest at each wavevector.", "The phonons' mesh has 3,969 wavevectors, and a listed mode's share of the heat is that of all its equivalent wavevectors together. The modes nearest Γ also stand for the longer waves that the mesh misses, so their shares, and those of the lowest frequencies, depend on the mesh. The four-phonon rates are sampled at random, so the lifetime and share of a mode that is scattered mostly that way can be far off.", "Tunnelling between branches is in the conductivity, and is left out of the shares of the heat and of the medians.", "The grains' walls are taken to scatter every phonon. The values by axis within one grain have the bulk crystal's tunnelling.", "The 4f levels of Nd, which scatter phonons and hold heat in a real crystal, are left out.", "Wavevectors q are in the reciprocal axes of the conventional cell.", "Our tests of these vibrations against measurement had no crystal with a partly filled 4f shell in the core.", "The remaining notes are on the crystal's structure and ground state.", "Nd is calculated as trivalent, with its 4f electrons held in the core, so their moment and levels are left out. Its PAW file is pslibrary's, regenerated with an added f projector that was set by agreement with VASP.", "The gap in r²SCAN+rVV10 is usually too narrow, but the 4f levels that are left out, above all Pr's and Tb's, can really lie inside a wide gap, and make the real one narrower still."], "caution": "Some of these results are doubtful; see the notes after them.", "values": {"conductivity_W_per_m_K": 1.8, "conductivity_by_axis_W_per_m_K": {"a": 2.0, "b": 2.0, "c": 1.3}, "isotopically_pure_conductivity_W_per_m_K": 1.8, "conductivity_in_100_nm_grains_W_per_m_K": 1.5, "conductivity_by_axis_within_one_100_nm_grain_W_per_m_K": {"a": 1.7, "b": 1.7, "c": 0.97}, "frequency_below_which_heat_is_carried_in_100_nm_grains_cm-1": {"50%": 58, "90%": 115}, "percent_of_heat_by_the_lowest_three_branches_in_100_nm_grains": 72, "lattice_thermal_diffusivity_mm2_per_s": 1.3, "isochoric_heat_capacity_MJ_per_m3_K": 1.41, "heat_carriers": {"median_free_path_nm": 11, "median_speed_km_per_s": 2.1, "median_lifetime_ps": 5.4, "percent_of_heat_capacity_that_carries_half_the_heat": 2.8}, "frequency_below_which_heat_is_carried_cm-1": {"50%": 53, "90%": 108}, "percent_of_heat_by_frequency_cm-1": {"0 to 20": 9, "20 to 40": 24, "40 to 60": 27, "60 to 80": 17, "80 to 100": 10, "100 to 120": 6, "120 to 140": 2, "140 to 160": 0, "160 to 180": 0, "over 180": 5}, "percent_of_heat_by_branch": {"1": 29, "2": 24, "3": 23, "4": 4, "5": 11, "6": 3, "7 to 12": 5}, "modes_that_carry_the_most_heat": [{"branch": 3, "at": "q = (1/21, 0, 0)", "equivalent_wavevectors": 6, "frequency_cm-1": 20, "speed_km_per_s": 4.6, "lifetime_ps": 23, "percent_of_heat": 2.7}, {"branch": 2, "at": "q = (1/21, 0, 1/3)", "equivalent_wavevectors": 6, "frequency_cm-1": 17, "speed_km_per_s": 2.7, "lifetime_ps": 57, "percent_of_heat": 2.2}, {"branch": 1, "at": "q = (0, 1/21, 1/3)", "equivalent_wavevectors": 6, "frequency_cm-1": 17, "speed_km_per_s": 2.5, "lifetime_ps": 58, "percent_of_heat": 2.0}, {"branch": 2, "at": "q = (1/21, 0, 0)", "equivalent_wavevectors": 6, "frequency_cm-1": 12, "speed_km_per_s": 2.8, "lifetime_ps": 37, "percent_of_heat": 1.6}, {"branch": 3, "at": "q = (0, 1/21, 1/3)", "equivalent_wavevectors": 6, "frequency_cm-1": 27, "speed_km_per_s": 4.0, "lifetime_ps": 17, "percent_of_heat": 1.5}, {"branch": 3, "at": "q = (0, 0, 1/3)", "equivalent_wavevectors": 2, "frequency_cm-1": 21, "speed_km_per_s": 4.2, "lifetime_ps": 33, "percent_of_heat": 1.4}, {"branch": 3, "at": "q = (1/21, 1/21, 0)", "equivalent_wavevectors": 6, "frequency_cm-1": 34, "speed_km_per_s": 4.4, "lifetime_ps": 15, "percent_of_heat": 1.3}, {"branch": 1, "at": "q = (1/21, 0, 1/3)", "equivalent_wavevectors": 6, "frequency_cm-1": 15, "speed_km_per_s": 2.2, "lifetime_ps": 41, "percent_of_heat": 1.1}], "heat_capacity_weighted_anharmonic_linewidth_percent_of_frequency": 4.2, "cubic_forces_at_classical_thermal_displacements_percent_of_harmonic": 30, "four_phonon_percent_of_heat_carrying_phonons_scattering": 17, "tunnelling_percent_of_conductivity": 6}, "structure": {"cell": {"a": 4.193, "c": 22.887}, "sites": [["Rb", "3a", 0, 0, 0], ["Nd", "3b", 0, 0, 0.5], ["S", "6c", 0, 0, 0.2334]], "relaxed_in": "r²SCAN+rVV10", "starting_structure": "a measured one from the Crystallography Open Database"}, "ground_state": {"method": "r²SCAN+rVV10", "program": "our DFT code", "energy_above_hull_meV_per_atom": 0, "magnetic_order_without_4f_moments": "none"}, "notes_on_the_results": {"notes": ["The conductivity would be 23% higher without four-phonon scattering, and 3% lower in the relaxation-time approximation.", "Our own correction for the longest sound waves, which phono3py's mesh samples poorly, gives 6% of the conductivity.", "Tunnelling isn't calculated again for the mean values without four-phonon scattering, with one isotope of each element and in grains, but is held at 0.11 W/(m K).", "By the fitted force constants, the lowest optical mode at Γ is 74 cm⁻¹, moving the atoms mostly perpendicular to c, with 68% of its kinetic energy on Rb and 30% on Nd; and the lowest mode of the waves that double the cell, at q = (0, 0, 3/2), is 42 cm⁻¹, moving the atoms mostly perpendicular to c, with 78% of its kinetic energy on Nd and 22% on S.", "At 600 K its phonons are strongly damped. Heat then also shifts their frequencies, which is left out, and can change the value by a third or more.", "A separate calculation of its harmonic spectrum, by frozen waves, found no imaginary mode at its own wavevectors."]}, "run_times": {"this_property": ["Drawing of randomly displaced supercells: 1 s on 4 vCPUs (AMD EPYC).", "Our DFT code, r²SCAN+rVV10 single point, 62 runs: from 7 s (28 atoms, 8 k-points) to 18 s (24 atoms, 12 k-points) on 16 vCPUs, summing to 11 min.", "Our DFT code, r²SCAN+rVV10 single point, 50 runs: from 8 s (16 atoms, 2×2×2 k-mesh) to 22 s (20 atoms, 16 k-points) on 4 vCPUs (AMD EPYC), summing to 12 min.", "Our DFT code, r²SCAN DFPT permittivity and Born charges with their ground state (4 atoms, 196 k-points, 256-point k-mesh for the field's response in a reduced basis, 672-point k-mesh for the sum of the electric susceptibility): 1.9 min on 4 vCPUs (AMD EPYC).", "phono3py and FourPhonon, phonon Boltzmann transport with three-phonon scattering and randomly sampled four-phonon processes, after a fit of force constants to given forces (4 atoms, 3,969 three-phonon q-points): 2.9 min on 16 vCPUs (Intel Xeon).", "Together these used 4.6 vCPU-hours."]}}